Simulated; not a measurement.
{"formula": "Zr3GeO8", "space_group": "I-42m", "property": "point defect", "of": {"defect": "Ge vacancy"}, "method": {"name": "r²SCAN supercell at one k-point, searched from several starting structures in PBEsol, corrected for its size, and set against HSE06's band edges", "program": "VASP 6.6.1, with our DFT code for the band edges and the permittivity, and pydefect 0.10.1 for the correction", "known_error": "This sort of defect wasn't checked systematically, but donors' levels deeper than 0.1 eV were 0.4 eV from measured ones on average, and anion vacancies' 0.6 eV; formation energies were 0.5 eV off for Schottky and Frenkel pairs, nearly all in halides, and a like calculation of neutral oxygen vacancies was 0.8 eV off."}, "notes": ["Charges from +4 to −4 were calculated, in a supercell of 60 atoms whose images lie 9.5 Å apart. There, at one mean-value k-point, away from Γ, VASP relaxed 63 defect structures with PBEsol, and then, with r²SCAN, the best at each charge that the defect held. A relaxation stops, often at its first step in the second functional, once it is predicted to gain under 4 meV more in the first or 8 meV in the second, and that gain is counted. One that runs out of steps may have up to 50 meV left. The size correction (after Kumagai and Oba) uses a static permittivity of 16 to 27 by axis.", "Each charge's spin was chosen at a k-point that splits degenerate levels, and in PBEsol unless another came close there, so a higher one may be the true one. Only the nearest neighbours are listed, so longer bonds may be left out.", "The remaining notes are on the crystal's structure and ground state.", "The gap in r²SCAN is typically 20 to 30% too narrow, by our tests."], "caution": "Some of these results are doubtful; see the notes after them.", "values": {"stable_charges": null, "transition_levels": null, "formation_energy_with_fermi_level_at_valence_band_top_eV": null, "formation_energy_with_fermi_level_in_mid_gap_eV": null}, "structure": {"cell": {"a": 5.015, "c": 10.493}, "sites": [["Zr", "2a", 0, 0, 0], ["Zr", "4d", 0, 0.5, 0.25], ["Ge", "2b", 0, 0, 0.5], ["O", "8i", 0.1961, 0.1961, 0.1598], ["O", "8i", 0.2132, 0.2132, 0.4113]], "relaxed_in": "r²SCAN", "starting_structure": "a measured one from the Crystallography Open Database"}, "ground_state": {"method": "r²SCAN", "program": "our DFT code", "energy_above_hull_meV_per_atom": 2, "magnetic_order": "none"}, "notes_on_the_results": {"notes": ["The band edges are HSE06's, by our DFT code, 5.7 eV apart. Aligned by the mean electrostatic potential, HSE06's valence-band top lies 0.74 eV below r²SCAN's, and its conduction-band bottom 0.39 eV above r²SCAN's, whose gap is 4.60 eV with the supercell's settings. Unless it is said below, a deep level stays put while those edges move, so its depth changes by that edge's shift.", "The defect's levels aren't settled, since at a charge of +1 a run didn't finish or didn't settle.", "The study goes on without counting those runs of the defect, so none of the numbers below is settled. That leaves no calculated state at a charge of +1, though one there may be stable. It may lie far lower, so any formation energy below may be far too high, and any charge beyond those that were calculated is a guess. As the Fermi level rises through the gap, the defect's charge goes from +4 to +3, then +2, then −1, then −2, then −4. (+4/+3) lies 0.26 eV above the valence-band top and 5.46 eV below the conduction-band bottom. (+3/+2) lies 0.86 eV above the valence-band top and 4.87 eV below the conduction-band bottom. (+2/−1) isn't settled: at a charge of +1, a state that holds its electron may be missing. Whatever that state's energy, the charges +2 and 0 cross 1.88 eV above the valence-band top and 3.84 eV below the conduction-band bottom. The charge of −1 may not be stable at all, since the state at a charge of +1 may lie lower. (−1/−2) lies 2.17 eV above the valence-band top and 3.55 eV below the conduction-band bottom. (−2/−4) lies 2.32 eV above the valence-band top and 3.41 eV below the conduction-band bottom. It takes more than one electron at once (negative U), and there the charge −3 lies 0.45 eV higher with its hole self-trapped (and its self-interaction taken out).", "At a charge of −4, its 4 nearest O (at first 1.78 Å away) move about 0.25 Å outwards. At a charge of −2, its 4 nearest O (at first 1.78 Å away) move by up to 0.3 Å outwards, and two O have formed a bond of 1.44 Å. At a charge of −1, with one unpaired electron and 88% of the atoms' spin on two O, its 4 nearest O (at first 1.78 Å away) move by up to 0.3 Å outwards and 0.1 Å inwards, and two O have formed a bond of 1.33 Å. At a charge of +2, with two unpaired electrons and 89% of the atoms' spin on four O, its 4 nearest O (at first 1.78 Å away) move about 0.1 Å inwards, and 4 atoms have between them formed 2 O–O bonds of 1.34 Å. At a charge of +3, with one unpaired electron and 75% of the atoms' spin on three O, one O atom nearby moves 1.4 Å towards the site, and then has 1 O at 1.24 Å, while 2 other O atoms move 1.0 Å, and 4 atoms have between them formed 2 O–O bonds of 1.24 to 1.32 Å.", "Formation energy, not settled: 3.14 eV with the Fermi level in mid-gap (1.14 eV at the valence-band top and −8.31 eV at the conduction-band bottom), under the conditions of growth that favour the defect most, with a chemical potential, counted from the element at 0 K, of −3.38 eV for Ge, in equilibrium with O₂ gas at 1000 K and 1 bar, solid ZrO₂ from the Materials Project and solid ZrGeO₄ from the Materials Project. Under the conditions that favour it least, it costs 3.38 eV more. Where the energy is below zero, the defect would form until it had moved the Fermi level. These energies put the crystal 2 meV per atom above its competing phases of other formulas, which is within the functional's error, so it is taken as level with them, which narrows the chemical potentials' range or fixes them.", "At a charge of −1 the defect can capture an electron from the conduction-band bottom, which frees 3.55 eV. Its luminescence isn't settled, since its levels aren't, so these numbers are only for information. The atoms then move, by 2.6 amu^½ Å in mass-weighted distance, and give 1.26 eV to phonons, so the emission peaks at 2.30 eV. Of that relaxation, 0.42 eV is the correction for the cell's size, mostly for the ions' polarisation beyond it. The motion and its forces are only those within the cell. By the forces that set off that motion, the phonons' mean energy is 88 meV, and so the Huang–Rhys factor is 14. That makes the band 0.79 eV wide at half its height in the cold, and 0.81 eV at 300 K. The two states' parabolas cross 1.0 eV up, which is the classical barrier to capture without light. Any error in HSE06's gap passes into these energies.", "At a charge of −2 or above, the vacancy's holes can bond the anions around it in many ways. So further starting structures brought those anions together, or moved one towards the empty site. The most promising new structures, if any, were also relaxed in r²SCAN, and count where it finds them clearly lower. A still lower one isn't ruled out. That near the valence-band top, and at so high a charge, (+4/+3) may not lie in the gap at all, given the error of the correction for the cell's size.", "These further numbers aren't settled. By r²SCAN's own states, at +4, +3, +2, 0, −1, −2, −3 and −4, without the trapped one, (+2/−1) lies 1.84 eV above the valence-band top."]}, "run_times": {"this_property": ["Our DFT code, r²SCAN single point (12 atoms, 75 k-points): 4 s on 4 vCPUs (AMD EPYC 9R45).", "Our DFT code, HSE06 single point with band energies (12 atoms, 75 k-points, bands at 6 k-points): 53 s on 16 vCPUs (AMD EPYC).", "Our DFT code, r²SCAN single point with band energies (12 atoms, 147 k-points, bands at 4 k-points): 10 s on 4 vCPUs (Intel Xeon 6975P-C).", "Our DFT code, r²SCAN DFPT Γ-point phonons, permittivity and Born charges with their ground state (12 atoms, 75 k-points, further k-points of its own for the field's response): 77 s on 4 vCPUs (Intel Xeon Platinum 8488C).", "pydefect, finite-size charge corrections, 65 runs: 2 to 3 s each on 4 vCPUs, summing to 2.2 min.", "Its runs, timed or not, include those on the perfect crystal, and any on an element, but not those behind its hull of competing phases."]}}